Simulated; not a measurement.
{"formula": "C10H9BrRu", "space_group": "P2_1/m", "property": "spin–orbit splittings at the band edges", "method": {"name": "r²SCAN with spin–orbit coupling", "program": "dft", "known_error": "In our tests on 11 semiconductors with no atom heavier than tellurium, r²SCAN's split-off energies were typically 5% under the measured ones (in Carrier and Wei, arXiv:cond-mat/0403409), while its gaps are usually too narrow, and its spin splittings have had only one test against measurement (Sakano et al., arXiv:1205.3005)."}, "notes": ["The bands, and so the gap, were made self-consistent with spin–orbit coupling, with no atom moved.", "The crystal has an inversion, which with time reversal keeps every level twofold, so no band's spins are split.", "Coordinates of k are in the reciprocal axes of the conventional cell.", "The remaining notes are on the crystal's structure and ground state.", "In a crystal of molecules, the gap in r²SCAN+rVV10 was typically 35 to 45% narrower than by G₀W₀ in our tests."], "structure": {"cell": {"a": 6.997, "b": 8.861, "c": 7.26, "beta": 108.83}, "sites": [["Ru", "2e", 0.2311, 0.25, 0.4922], ["C", "2e", 0.3544, 0.25, 0.8036], ["C", "2e", 0.471, 0.25, 0.3623], ["C", "4f", 0.0307, 0.1693, 0.6491], ["C", "4f", 0.1485, 0.1694, 0.1912], ["C", "4f", 0.2321, 0.1183, 0.7456], ["C", "4f", 0.348, 0.1195, 0.297], ["H", "2e", 0.6296, 0.25, 0.4462], ["H", "4f", 0.021, 0.0972, 0.1223], ["H", "4f", 0.0977, 0.596, 0.412], ["H", "4f", 0.283, 0.003, 0.7746], ["H", "4f", 0.3977, 0.0037, 0.3219], ["Br", "2e", 0.6323, 0.25, 0.9511]], "relaxed_in": "r²SCAN+rVV10", "starting_structure": "a measured one from the Crystallography Open Database"}, "values": {"r²SCAN_gap_without_the_coupling_eV": 3.89, "r²SCAN_gap_with_the_coupling_eV": 3.85, "valence_top_at": "near k = (0.5, 0.33, 0)", "conduction_bottom_at": "near k = (0.4, 0.41, −0.5)", "valence_spin_splitting_meV": 0, "valence_spin_splitting_coefficient_α_eV_Å": 0, "conduction_spin_splitting_meV": 0, "conduction_spin_splitting_coefficient_α_eV_Å": 0}, "ground_state": {"method": "r²SCAN+rVV10", "program": "dft", "energy_above_hull_meV_per_atom": 219, "magnetic_order": "none"}, "notes_on_the_results": {"notes": ["Without the coupling, neither edge is a threefold level that lies clear of the other bands, so no split-off energy is given."]}, "run_times": {"this_property": ["r²SCAN single point (42 atoms, 24 k-points): 11 s on 4 vCPUs (AMD EPYC).", "r²SCAN single point (42 atoms, 90 k-points): 10 s on 16 vCPUs (AMD EPYC).", "r²SCAN single point with band energies, 3 runs (42 atoms, 24 k-points): from 8 s (bands at 10 k-points) to 13 s (bands at 67 k-points) on 16 vCPUs (AMD EPYC), summing to 32 s.", "r²SCAN+SOC single point with band energies (42 atoms, 24 k-points, with a search for the band edges over many further k-points): 23 s on 16 vCPUs (AMD EPYC).", "Together these used 18 vCPU-minutes."]}}